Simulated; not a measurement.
{"formula": "CoSn2", "space_group": "I4/mcm", "property": "Bader charges", "method": {"name": "r²SCAN, with Bader's analysis of the density", "program": "our DFT code", "known_error": "In our tests on over 100 crystals, our DFT code's and VASP's mean charges of an element differed by 0.01 e in the median, and by about 0.3 e at most, in perchlorates, where our DFT code's match a calculation with all the electrons."}, "notes": ["A Bader charge is not an oxidation state: in a salt it's usually smaller, and in an alloy it also counts how the atoms share the space.", "Our own script averages the atoms' charges, and gives any maximum of the density on a bond between two like atoms of a non-metal or metalloid to those atoms.", "Electrons between the atoms, as in an electride, count as an atom's unless the density has a maximum there.", "The values leave out spin–orbit coupling.", "The remaining notes are on the crystal's structure and ground state.", "A real form can lie above another if it is made at high pressure or temperature. DFT can also misrank two forms, as r²SCAN puts rutile above anatase, and hcp Co above bcc.", "r²SCAN puts the magnetic metals Cr, Fe and Co too low in energy beside many of their compounds, so one that has been made can seem unstable, most of all where that element is among its competing phases. r²SCAN puts grey tin, the reference for Sn, about 0.1 eV per atom too far below white tin, the metal (against the real difference in Mehl et al., arXiv:2010.07168). So a metal's formation energy can be about 0.1 eV too high for each Sn atom, as our fit to measured intermetallics also finds, with a wide scatter. That changes its energy above the hull only where elemental Sn is a competing phase.", "r²SCAN can give a metal moments that are too large, or that the real one lacks, and can choose the wrong order."], "structure": {"cell": {"a": 6.32, "c": 5.452}, "sites": [["Co", "4a", 0, 0, 0.25], ["Sn", "8h", 0.1671, 0.6671, 0]], "relaxed_in": "r²SCAN", "starting_structure": "a measured one from the Crystallography Open Database"}, "values": {"mean_charges_e": {"Co": -0.37, "Sn": 0.19}, "mean_basin_volumes_Å3": {"Co": 13.7, "Sn": 20.4}}, "ground_state": {"method": "r²SCAN", "program": "our DFT code", "energy_above_hull_meV_per_atom": 112, "magnetic_order": "antiferromagnetic"}, "notes_on_the_results": {"notes": ["The remaining notes are on the crystal's structure and ground state.", "Another structure of this formula, one built by analogy with a form of IrSn₂, in space group Fm-3m, lies 55 meV per atom below the crystal."]}, "run_times": {"this_property": ["Our DFT code, r²SCAN single point with Bader charges (12 atoms, 384 k-points, spin-polarised): 37 s on 16 vCPUs (Intel Xeon)."]}}